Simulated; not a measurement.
{"series": "Guests making the same hops into vacancies of amorphous W₅₀Si₂₀N₃₀, in which only the guest changes", "guest": "Pt", "host": "amorphous W₅₀Si₂₀N₃₀", "what": "One Pt atom on a site of W, hopping into a vacancy of that site's element beside it. A real glass needn't diffuse by vacancies, which can close up, above all when it's warm.", "method": "Plane-wave PAW DFT in our DFT code, in neutral cells at the host's own lattice, with a Gaussian smearing of 0.1 eV and no vibrational terms. r²SCAN relaxed the atoms to about 0.025 eV/Å, and ran climbing-image elastic bands to 0.06, at the one k-point (¼, ¼, ¼) and without the program's default test that a top has only one unstable direction. Its energies are single points with a search for lower electronic states, on a shifted 2×2×2 mesh, with a smooth cutoff centred on 570 eV, and are extrapolated to no smearing. PBEsol and RPBE have the same structures, scaled to the host's volume in that functional, with no relaxation or search of their own, so a very low barrier can come out negative. They start from r²SCAN's state, or for a foreign guest from V to Ni afresh, with a moment on it.", "search": "The learned potential PET-MAD-S 1.6 tried 24 random vacancies, each with up to three of its nearest like atoms. 24 stayed open at both ends of a hop with a barrier, and each took its easiest such hop. r²SCAN ran 12 of them for the host's own atom, and these are among those that it confirmed. So they aren't a fair sample of all its sites, and probably favour that atom over a guest. A guest starts from that atom's band. The potential also relaxed three bowed paths for it, and r²SCAN ran the lowest that went another way, if that was about as low. Other neighbours' hops, and the vacancy's way back round the guest, weren't tried.", "definitions": "The substitution energy is that of exchanging a host atom for the guest, with both elements as reservoirs. It and the binding count from any lower state to which the host relaxed once its atom was put back (host_settled_by_eV). A vacancy's formation energy is against its own element too. The binding is positive where the guest makes the vacancy cheaper to form. The barrier is the path's top over its start. The activation over the host's own atom is the guest's barrier, less that atom's on the same hop and less the binding. An element's reference is its crystal, relaxed in each functional: face-centred cubic Pt; body-centred cubic W. A rate is (kT/h) exp(−barrier/kT), with that prefactor assumed, for a guest that is already at the start. It ignores the hop back, and so is no rate of diffusion. Neighbours lie within 0.45 Å of the sum of the two covalent radii. Charges and volumes are Bader's, and are null where the program warned of unstable basins at or beside the guest, and for Be, whose charges proved erratic. Moments are Hirshfeld's, and in a host that is otherwise no magnet a small one on the cell alone may be an artefact. atoms_near lists those within 3.6 Å of the guest, by their x, y and z from it in Å. band is at the one k-point, and gives each image's distance of the guest from its start in Å, and its energy in eV. Of the other bands, an unfinished one was usually stopped as too high, so its top is no saddle, and one to no well ends under 0.05 eV below its top. band's_warnings are the program's own codes. estimated_change_at_a_relaxed_volume_eV comes from the pressures and the bulk modulus, and isn't included in any value.", "lab_check": "This sort of host hasn't been checked. In metallic glasses, changes between guests in the main method's mean activation over the host's own atom missed those in measured activation energies of diffusion by 105% of their size.", "known_errors": "Sites differ, and one guest's barriers in one host scatter by a median 60% of their mean. A missed path leaves a barrier too high. Twice as many bowed paths from another seed moved 48 barriers by a mean of 0.000 eV (0.0% of their mean size). Going from the one k-point to the mesh moved 1309 barriers of voids and vacancies by a mean of 0.05 eV (5% of their mean size), and a 3×3×3 mesh then moved 16 voids' barriers by a mean of 0.02 eV (1% of their mean size). VASP's r²SCAN, on the same structures, differed from 23 barriers by a mean of 0.005 eV (0.5% of their mean size). The test of a top's order left 13 voids' barriers unchanged, 12 of them in metallic glasses. Three more, in trial cells of nitrides, gave no comparison, as the repeat found a lower start. No larger cell was tried.", "note": "These cells have only 0.4 to 0.9 N beside each Si, against 2.2 to 3.2 in our W–Si–N glasses with more N. So fast a quench may leave too few Si–N bonds, and the effect on these values is untested.", "the_host": {"cells": "3 periodic cells with no surface, chosen from four or five for a low energy and no strong Bragg peak, though so small a cell can be partly ordered or demixed. Learned potentials quenched them from the melt (NEP89, under 1 GPa, at about 8 and 30 K/ps; PET-MAD-S 1.6 at about 200 K/ps), with springs to keep hot anions from pairing. The learned PET-MAD-S 1.6 annealed each briefly and kept whichever of 340 or more local disturbances, swaps of unlike atoms among them, lowered it, and r²SCAN relaxed it to about zero stress. Such a glass can still settle further, and a deposited film can be more porous, less pure or crystalline.", "atoms_in_a_cell": {"N": 33, "Si": 22, "W": 55}, "in_r²SCAN_without_spin": {"density_g_cm3": 13.04, "one_cell's_rough_bulk_modulus_GPa": 250, "states_at_the_Fermi_level_per_eV_and_atom": 0.35, "mean_Bader_charges_e": {"N": -1.6, "Si": 0.22, "W": 0.87}}}, "over_the_hops": {"on_W_sites": {"substitution_energy_eV": {"count": 4, "mean": {"r²SCAN": 0.45, "PBEsol": 0.59, "RPBE": 0.41}, "r²SCAN's_range": [-0.32, 1.1], "r²SCAN's_standard_error": 0.3, "methods'_agreement_beyond_0.05_eV": {"on_each_member's_sign": {"agree": 4, "disagree": 0}, "on_each_pair's_order": {"agree": 6, "disagree": 0}}}, "binding_to_the_vacancy_eV": {"count": 2, "mean": {"r²SCAN": 0.21, "PBEsol": 0.18, "RPBE": 0.2}, "r²SCAN's_range": [0.12, 0.29], "r²SCAN's_standard_error": 0.09, "methods'_agreement_beyond_0.05_eV": {"on_each_member's_sign": {"agree": 2, "disagree": 0}, "on_each_pair's_order": {"agree": 1, "disagree": 0}}}, "barrier_eV": {"count": 4, "mean": {"r²SCAN": 0.6, "PBEsol": 0.49, "RPBE": 0.54}, "r²SCAN's_range": [0.1, 1.72], "r²SCAN's_standard_error": 0.38, "methods'_agreement_beyond_0.05_eV": {"on_each_member's_sign": {"agree": 4, "disagree": 0}, "on_each_pair's_order": {"agree": 5, "disagree": 0, "too_close_to_tell": 1}}}, "activation_over_the_host's_own_atom_eV": {"count": 2, "mean": {"r²SCAN": -1.17, "PBEsol": -1.28, "RPBE": -1.1}, "r²SCAN's_range": [-1.6, -0.74], "r²SCAN's_standard_error": 0.43, "methods'_agreement_beyond_0.05_eV": {"on_each_member's_sign": {"agree": 2, "disagree": 0}, "on_each_pair's_order": {"agree": 1, "disagree": 0}}}}}, "hops": [{"hop": 1, "cell": 1, "between_sites_of": "W", "no_binding": "The guest's places with and without the vacancy are 1.2 Å apart, so the difference between two sites might count as binding.", "barrier_eV": {"r²SCAN": 0.41, "PBEsol": 0.31, "RPBE": 0.33}, "end_over_start_eV": {"r²SCAN": -0.19, "PBEsol": -0.26, "RPBE": -0.17}, "substitution_energy_eV": {"r²SCAN": 0.67, "PBEsol": 0.84, "RPBE": 0.6}, "barrier_of_the_host's_own_atom_eV": {"r²SCAN": 0.62, "PBEsol": 0.72, "RPBE": 0.6}, "vacancy's_formation_energy_with_no_guest_eV": {"r²SCAN": 0.87, "PBEsol": 1.11, "RPBE": 0.58}, "log10_of_the_hop's_rate_per_s": {"100 °C": {"r²SCAN": 7.3, "PBEsol": 8.6, "RPBE": 8.5, "spread": 1.3}, "400 °C": {"r²SCAN": 10.0, "PBEsol": 10.8, "RPBE": 10.7, "spread": 0.8}}, "in_r²SCAN": {"with_no_vacancy": {"distance_from_the_site_Å": 0.5, "neighbours": {"N": {"count": 1, "shortest_Å": 2.18, "mean_Å": 2.18}, "Si": {"count": 1, "shortest_Å": 2.47, "mean_Å": 2.47}, "W": {"count": 5, "shortest_Å": 2.54, "mean_Å": 2.88}}, "charge_e": -0.54, "volume_Å³": 18.7, "moment_μB": 0.0}, "at_the_start": {"neighbours": {"N": {"count": 2, "shortest_Å": 2.04, "mean_Å": 2.06}, "Si": {"count": 1, "shortest_Å": 2.45, "mean_Å": 2.45}, "W": {"count": 3, "shortest_Å": 2.68, "mean_Å": 2.89}}, "charge_e": -0.15, "volume_Å³": 20.9, "moment_μB": 0.0, "atoms_near": "N 1.38 -0.90 1.20; N -1.71 0.16 -1.18; Si 1.18 -0.73 -2.02; W -1.30 -1.93 -1.32; N -0.30 -2.90 0.30; W -2.94 -0.24 0.41; Si 2.87 -0.78 0.31; W -1.78 2.23 -0.99; N -0.04 2.44 -1.91; N 2.96 0.80 -0.44; N 2.42 -1.73 -1.20; N -0.76 2.18 2.51; W 1.62 -0.40 3.16; W 0.94 -2.78 2.07"}, "at_the_top": {"neighbours": {"N": {"count": 2, "shortest_Å": 2.03, "mean_Å": 2.26}, "W": {"count": 5, "shortest_Å": 2.75, "mean_Å": 3.03}}, "charge_e": -0.14, "volume_Å³": 21.7, "moment_μB": 0.0, "atoms_near": "N 1.59 -1.01 0.75; N -1.60 0.10 -1.91; W -2.73 -0.29 -0.17; W -1.02 -1.87 -1.79; N -0.60 2.12 1.98; N -0.08 -2.96 -0.22; Si 1.33 -0.82 -2.58; W -1.60 2.11 -1.50; Si 3.02 -0.85 -0.23; W 1.82 -0.50 2.68; N 3.06 0.74 -0.96; W -1.58 -2.69 1.10; N 0.15 2.36 -2.42; N -2.90 0.35 1.74; W 1.14 -2.91 1.55; N 2.57 -1.79 -1.72"}, "moving_most_across_the_top": "the guest", "at_the_end": {"neighbours": {"N": {"count": 3, "shortest_Å": 2.12, "mean_Å": 2.19}, "W": {"count": 7, "shortest_Å": 2.73, "mean_Å": 3.06}}, "charge_e": 0.09, "volume_Å³": 19.0, "moment_μB": 0.0}, "jump_Å": 2.1, "neighbours_left_behind": 4, "other_atoms_that_moved_over_1_Å": [], "band": [[0.0, 0.0], [0.6, 0.44], [1.2, 0.18], [1.5, -0.13], [1.6, -0.25], [1.8, -0.07], [2.1, -0.2]], "band's_warnings": ["neb_end_point"], "other_bands'_tops_eV": ["0.44"], "moved_with_spin": false, "rise_in_the_cell's_pressure_from_start_to_top_GPa": -0.43, "estimated_change_at_a_relaxed_volume_eV": {"barrier": 0.0}}}, {"hop": 2, "cell": 2, "between_sites_of": "W", "barrier_eV": {"r²SCAN": 1.72, "PBEsol": 1.42, "RPBE": 1.65}, "end_over_start_eV": {"r²SCAN": 1.24, "PBEsol": 0.94, "RPBE": 1.2}, "substitution_energy_eV": {"r²SCAN": 0.34, "PBEsol": 0.42, "RPBE": 0.29}, "binding_to_the_vacancy_eV": {"r²SCAN": 0.29, "PBEsol": 0.29, "RPBE": 0.25}, "activation_over_the_host's_own_atom_eV": {"r²SCAN": -0.74, "PBEsol": -0.79, "RPBE": -0.69}, "barrier_of_the_host's_own_atom_eV": {"r²SCAN": 2.16, "PBEsol": 1.92, "RPBE": 2.09}, "vacancy's_formation_energy_with_no_guest_eV": {"r²SCAN": 1.07, "PBEsol": 1.34, "RPBE": 0.92}, "log10_of_the_hop's_rate_per_s": {"100 °C": {"r²SCAN": -10.3, "PBEsol": -6.3, "RPBE": -9.3, "spread": 4.0}, "400 °C": {"r²SCAN": 0.3, "PBEsol": 2.5, "RPBE": 0.8, "spread": 2.2}}, "in_r²SCAN": {"with_no_vacancy": {"distance_from_the_site_Å": 0.5, "neighbours": {"N": {"count": 1, "shortest_Å": 2.09, "mean_Å": 2.09}, "Si": {"count": 3, "shortest_Å": 2.41, "mean_Å": 2.51}, "W": {"count": 6, "shortest_Å": 2.69, "mean_Å": 2.93}}, "charge_e": -1.12, "volume_Å³": 19.4, "moment_μB": 0.0}, "at_the_start": {"neighbours": {"N": {"count": 1, "shortest_Å": 2.14, "mean_Å": 2.14}, "Si": {"count": 3, "shortest_Å": 2.44, "mean_Å": 2.53}, "W": {"count": 6, "shortest_Å": 2.7, "mean_Å": 2.96}}, "charge_e": -0.97, "volume_Å³": 19.8, "moment_μB": 0.0, "atoms_near": "N 1.91 0.94 -0.17; Si -0.40 -0.86 -2.24; Si -0.87 -2.29 0.45; Si -2.12 1.15 1.12; W -2.54 -0.54 -0.74; W 1.33 -1.43 1.92; W 1.37 -2.26 -1.16; W -0.07 1.34 2.61; W 1.42 2.86 0.12; W -1.95 -0.86 2.50; Si 2.72 0.82 -1.71; Si -0.91 3.15 0.89; N 2.72 -0.97 -1.86; W -2.11 2.43 -1.21; W 2.77 0.98 1.82"}, "at_the_top": {"neighbours": {"N": {"count": 2, "shortest_Å": 2.17, "mean_Å": 2.35}, "Si": {"count": 2, "shortest_Å": 2.43, "mean_Å": 2.51}, "W": {"count": 7, "shortest_Å": 2.75, "mean_Å": 3.08}}, "charge_e": -0.52, "volume_Å³": 19.7, "moment_μB": 0.0, "atoms_near": "N -1.71 0.38 -1.29; Si -0.56 -2.35 -0.26; N 1.73 -0.38 1.79; Si 2.49 -0.66 0.23; W -2.41 1.20 0.56; W 1.37 1.63 1.90; N 0.78 -0.39 -2.87; W -0.33 2.98 0.18; W 1.39 -2.09 -1.86; W -1.22 -0.90 -2.83; W -2.63 -1.68 0.93; W 2.45 0.67 -2.19; Si -1.00 1.88 2.60; N 2.44 -2.43 0.01; Si -2.15 -0.11 2.82"}, "moving_most_across_the_top": "the guest", "at_the_end": {"neighbours": {"N": {"count": 1, "shortest_Å": 2.46, "mean_Å": 2.46}, "Si": {"count": 2, "shortest_Å": 2.37, "mean_Å": 2.49}, "W": {"count": 7, "shortest_Å": 2.71, "mean_Å": 2.97}}, "charge_e": -1.0, "volume_Å³": 20.2, "moment_μB": 0.0}, "jump_Å": 2.69, "neighbours_left_behind": 8, "other_atoms_that_moved_over_1_Å": [], "band": [[0.0, 0.0], [0.1, 0.15], [0.6, 0.63], [0.9, 0.61], [1.3, 1.14], [1.8, 1.56], [2.2, 1.81], [2.5, 1.45], [2.7, 1.3]], "moved_with_spin": false, "rise_in_the_cell's_pressure_from_start_to_top_GPa": -1.39, "estimated_change_at_a_relaxed_volume_eV": {"barrier": -0.05}}}, {"hop": 3, "cell": 2, "between_sites_of": "W", "no_binding": "Beside the vacancy the guest led to an arrangement that is lower for the host's own atom too, and that gain would count as binding.", "barrier_eV": {"r²SCAN": 0.18, "PBEsol": 0.12, "RPBE": 0.12}, "end_over_start_eV": {"r²SCAN": -1.11, "PBEsol": -1.04, "RPBE": -1.19}, "substitution_energy_eV": {"r²SCAN": 1.1, "PBEsol": 1.22, "RPBE": 0.97}, "barrier_of_the_host's_own_atom_eV": {"r²SCAN": 0.49, "PBEsol": 0.6, "RPBE": 0.44}, "log10_of_the_hop's_rate_per_s": {"100 °C": {"r²SCAN": 10.4, "PBEsol": 11.2, "RPBE": 11.3, "spread": 0.9}, "400 °C": {"r²SCAN": 11.8, "PBEsol": 12.2, "RPBE": 12.3, "spread": 0.5}}, "in_r²SCAN": {"with_no_vacancy": {"distance_from_the_site_Å": 0.9, "neighbours": {"N": {"count": 3, "shortest_Å": 2.0, "mean_Å": 2.14}, "W": {"count": 6, "shortest_Å": 2.62, "mean_Å": 2.94}}, "charge_e": 0.03, "volume_Å³": 17.8, "moment_μB": 0.0}, "at_the_start": {"neighbours": {"N": {"count": 2, "shortest_Å": 1.98, "mean_Å": 2.01}, "W": {"count": 6, "shortest_Å": 2.65, "mean_Å": 3.03}}, "charge_e": 0.01, "volume_Å³": 20.5, "moment_μB": 0.0}, "at_the_top": {"neighbours": {"N": {"count": 2, "shortest_Å": 2.02, "mean_Å": 2.1}, "Si": {"count": 1, "shortest_Å": 2.65, "mean_Å": 2.65}, "W": {"count": 5, "shortest_Å": 2.61, "mean_Å": 2.91}}, "charge_e": -0.19, "volume_Å³": 20.9, "moment_μB": 0.0}, "moving_most_across_the_top": "the guest", "at_the_end": {"neighbours": {"N": {"count": 1, "shortest_Å": 2.22, "mean_Å": 2.22}, "Si": {"count": 1, "shortest_Å": 2.74, "mean_Å": 2.74}, "W": {"count": 6, "shortest_Å": 2.51, "mean_Å": 2.85}}, "charge_e": -0.79, "volume_Å³": 21.1, "moment_μB": 0.0}, "jump_Å": 2.05, "neighbours_left_behind": 4, "other_atoms_that_moved_over_1_Å": [], "band": [[0.0, 0.0], [0.6, 0.16], [1.6, -0.85], [2.0, -1.15], [2.0, -0.96], [2.1, -1.26], [2.0, -0.98], [2.0, -1.03], [2.1, -1.2], [2.0, -1.02], [2.0, -1.05]], "band's_warnings": ["neb_end_point"], "other_bands'_tops_eV": ["0.16"], "moved_with_spin": false, "rise_in_the_cell's_pressure_from_start_to_top_GPa": -0.19, "estimated_change_at_a_relaxed_volume_eV": {"barrier": 0.0}}}, {"hop": 4, "cell": 3, "between_sites_of": "W", "barrier_eV": {"r²SCAN": 0.1, "PBEsol": 0.12, "RPBE": 0.09}, "end_over_start_eV": {"r²SCAN": -0.69, "PBEsol": -0.55, "RPBE": -0.67}, "substitution_energy_eV": {"r²SCAN": -0.32, "PBEsol": -0.12, "RPBE": -0.23}, "binding_to_the_vacancy_eV": {"r²SCAN": 0.12, "PBEsol": 0.08, "RPBE": 0.15}, "activation_over_the_host's_own_atom_eV": {"r²SCAN": -1.6, "PBEsol": -1.78, "RPBE": -1.51}, "barrier_of_the_host's_own_atom_eV": {"r²SCAN": 1.58, "PBEsol": 1.82, "RPBE": 1.44}, "vacancy's_formation_energy_with_no_guest_eV": {"PBEsol": 1.72, "RPBE": 1.43}, "log10_of_the_hop's_rate_per_s": {"100 °C": {"r²SCAN": 11.5, "PBEsol": 11.3, "RPBE": 11.7, "spread": 0.4}, "400 °C": {"r²SCAN": 12.4, "PBEsol": 12.3, "RPBE": 12.5, "spread": 0.2}}, "in_r²SCAN": {"with_no_vacancy": {"distance_from_the_site_Å": 0.5, "neighbours": {"N": {"count": 1, "shortest_Å": 2.09, "mean_Å": 2.09}, "Si": {"count": 3, "shortest_Å": 2.38, "mean_Å": 2.42}, "W": {"count": 6, "shortest_Å": 2.79, "mean_Å": 3.04}}, "charge_e": -0.98, "volume_Å³": 19.6, "moment_μB": 0.0}, "at_the_start": {"neighbours": {"N": {"count": 1, "shortest_Å": 2.18, "mean_Å": 2.18}, "Si": {"count": 3, "shortest_Å": 2.36, "mean_Å": 2.39}, "W": {"count": 6, "shortest_Å": 2.94, "mean_Å": 3.12}}, "charge_e": -1.09, "volume_Å³": 21.2, "moment_μB": 0.0, "atoms_near": "N 0.05 -0.73 -2.06; Si -1.06 0.18 2.10; Si -2.28 0.33 -0.63; Si 1.60 1.78 -0.40; W 1.88 -0.06 -2.26; W -2.18 -1.82 0.82; N 1.77 -2.29 0.62; W 2.85 -0.52 0.89; W -1.85 2.29 0.93; N -2.01 0.95 -2.29; W 0.88 -1.71 2.72; W -0.01 -3.34 0.38"}, "at_the_top": {"neighbours": {"N": {"count": 1, "shortest_Å": 2.42, "mean_Å": 2.42}, "Si": {"count": 3, "shortest_Å": 2.37, "mean_Å": 2.41}, "W": {"count": 5, "shortest_Å": 2.92, "mean_Å": 3.11}}, "charge_e": -1.12, "volume_Å³": 22.2, "moment_μB": 0.0, "atoms_near": "Si -1.20 -0.20 2.03; Si 1.34 1.62 -1.16; N -0.09 -1.13 -2.14; Si -2.37 -0.06 -0.65; W -2.05 1.90 0.86; W 2.70 -0.93 0.81; W 1.72 -0.48 -2.40; N 1.58 -2.65 0.51; N -2.15 0.49 -2.34; W -2.28 -2.20 0.81; W 0.64 -2.05 2.63; N -0.91 3.27 -0.30"}, "moving_most_across_the_top": "the guest", "at_the_end": {"neighbours": {"Si": {"count": 2, "shortest_Å": 2.29, "mean_Å": 2.39}, "W": {"count": 6, "shortest_Å": 2.67, "mean_Å": 2.87}}, "charge_e": -1.36, "volume_Å³": 22.2, "moment_μB": 0.0}, "jump_Å": 2.23, "neighbours_left_behind": 5, "other_atoms_that_moved_over_1_Å": [], "band": [[0.0, 0.0], [0.1, 0.03], [0.3, 0.06], [0.4, 0.08], [0.6, 0.05], [1.2, -0.24], [1.5, -0.35], [1.6, -0.35], [1.9, -0.46], [2.1, -0.61], [2.2, -0.64]], "moved_with_spin": false, "rise_in_the_cell's_pressure_from_start_to_top_GPa": -0.24, "estimated_change_at_a_relaxed_volume_eV": {"barrier": 0.0}}}], "run_times": ["r²SCAN relaxations and elastic bands in our DFT code, for a hop into a vacancy, 4 runs (109 atoms): 31 to 70 s each on one H200.", "searches for lower electronic states, and single points in r²SCAN, PBEsol and RPBE, in our DFT code, 7 runs (109 to 110 atoms): 805 to 3,327 s each on 16 vCPUs (AMD EPYC, Intel Xeon).", "a search for paths on the learned potential PET-MAD-S 1.6, 4 runs (109 atoms): 504 to 688 s each on 4 vCPUs (Intel Xeon).", "r²SCAN relaxations and elastic bands in our DFT code, for a hop into a vacancy, 4 runs (109 atoms): 33 to 68 s each on one H100.", "searches for lower electronic states, and single points in r²SCAN, PBEsol and RPBE, in our DFT code, 8 runs (109 to 110 atoms): 31 to 97 s each on one H100.", "r²SCAN relaxations in our DFT code, of a guest on the host's site, 4 runs (110 atoms): 180 to 301 s each on 8 vCPUs (AMD EPYC 9755).", "r²SCAN relaxation of an element's crystal in our DFT code, 2 runs (1 atoms): 10 to 20 s each on 8 vCPUs (AMD EPYC).", "PBEsol relaxation of an element's crystal in our DFT code, 2 runs (1 atoms): 7 to 20 s each on 8 vCPUs (AMD EPYC).", "RPBE relaxation of an element's crystal in our DFT code, 2 runs (1 atoms): 7 to 13 s each on 8 vCPUs (AMD EPYC)."]}